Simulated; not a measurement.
{"formula": "S5I2O18", "space_group": "C2/c", "property": "spin–orbit splittings at the band edges", "method": {"name": "r²SCAN with spin–orbit coupling", "program": "dft", "known_error": "In our tests on 11 semiconductors with no atom heavier than tellurium, r²SCAN's split-off energies were typically 5% under the measured ones (in Carrier and Wei, arXiv:cond-mat/0403409), while its gaps are usually too narrow, and its spin splittings have had only one test against measurement (Sakano et al., arXiv:1205.3005)."}, "notes": ["The bands, and so the gap, were made self-consistent with spin–orbit coupling, with no atom moved.", "The crystal has an inversion, which with time reversal keeps every level twofold, so no band's spins are split.", "Coordinates of k are in the reciprocal axes of the conventional cell.", "The remaining notes are on the crystal's structure and ground state.", "The gap in r²SCAN+rVV10 is typically 20 to 30% too narrow, by our tests."], "values": {"r²SCAN_gap_without_the_coupling_eV": 3.32, "r²SCAN_gap_with_the_coupling_eV": 3.27, "valence_top_at": "near k = (0.17, 0, 0.25)", "conduction_bottom_at": "Γ", "valence_spin_splitting_meV": 0, "valence_spin_splitting_coefficient_α_eV_Å": 0, "conduction_spin_splitting_meV": 0, "conduction_spin_splitting_coefficient_α_eV_Å": 0}, "structure": {"cell": {"a": 28.927, "b": 5.513, "c": 9.056, "beta": 103.72}, "sites": [["S", "4e", 0, 0.183, 0.25], ["S", "8f", 0.0821, 0.1098, 0.7781], ["S", "8f", 0.2098, 0.456, 0.8271], ["I", "8f", 0.1434, 0.2993, 0.5095], ["O", "8f", 0.0303, 0.3059, 0.373], ["O", "8f", 0.0303, 0.0042, 0.6756], ["O", "8f", 0.0757, 0.1774, 0.9238], ["O", "8f", 0.0897, 0.3062, 0.6789], ["O", "8f", 0.1148, 0.0956, 0.2785], ["O", "8f", 0.1767, 0.4656, 0.1681], ["O", "8f", 0.1913, 0.2422, 0.88], ["O", "8f", 0.2006, 0.3147, 0.4232], ["O", "8f", 0.2418, 0.0232, 0.1789]], "relaxed_in": "r²SCAN+rVV10", "starting_structure": "a calculated one from the Materials Project"}, "ground_state": {"method": "r²SCAN+rVV10", "program": "dft", "energy_above_hull_meV_per_atom": 0, "magnetic_order": "none"}, "notes_on_the_results": {"notes": ["Without the coupling, neither edge is a threefold level that lies clear of the other bands, so no split-off energy is given."]}, "run_times": {"this_property": ["r²SCAN single point, 2 runs (50 atoms): 9 s (15 k-points) and 21 s (60 k-points) on 16 vCPUs (AMD EPYC).", "r²SCAN single point with band energies, 3 runs (50 atoms, 15 k-points): from 16 s (bands at 15 k-points) to 29 s (bands at 45 k-points) on 16 vCPUs (AMD EPYC), summing to 67 s.", "r²SCAN+SOC single point with band energies (50 atoms, 15 k-points, with a search for the band edges over many further k-points): 47 s on 16 vCPUs (AMD EPYC).", "Together these used 38 vCPU-minutes."]}}